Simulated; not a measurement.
{"formula": "ScMnRu", "space_group": "Imma", "property": "plasma frequency and Fermi velocity", "method": {"name": "r²SCAN", "program": "The DFT code and BoltzTraP2 26.3.1", "known_error": "In our tests on 28 metals, its plasma frequencies missed the measured ones by 13% in the median and were mostly too high, most of all in the magnets Fe and FeSn, at 1.7 and 2.6 times the measured."}, "notes": ["BoltzTraP2 interpolated the bands from 1550 irreducible k-points. The sums over the Fermi surface are at 300 K, without spin–orbit coupling. The plasma frequency is Drude's, unscreened. All electrons are taken to have one mean free path λ, which isn't calculated. Correlations that make electrons heavier are left out.", "These are the figures of the magnetic order that is given, and can change much with that order.", "The remaining notes are on the crystal's structure and ground state.", "r²SCAN can give a metal moments that are too large, or that the real one lacks, and can choose the wrong order.", "r²SCAN's large moments on Mn made several metals' volumes over 5% too large in our tests."], "values": {"plasma_frequency_eV": 3.67, "rms_fermi_velocity_1e5_m_per_s": 3.4, "resistivity_times_mean_free_path_1e-16_ohm_m2": 13.7, "lowest_plasma_frequency_eV": 2.96, "highest_plasma_frequency_eV": 4.41, "resistivity_times_mean_free_path_along_best_axis_1e-16_ohm_m2": 9.57, "resistivity_times_mean_free_path_along_worst_axis_1e-16_ohm_m2": 19.2}, "structure": {"cell": {"a": 5.005, "b": 5.245, "c": 7.39}, "sites": [["Sc", "4e", 0, 0.25, 0.6262], ["Mn", "4c", 0.25, 0.25, 0.25], ["Ru", "4a", 0, 0, 0]], "relaxed_in": "r²SCAN", "starting_structure": "a calculated one from the Alexandria database"}, "ground_state": {"method": "r²SCAN", "program": "dft", "energy_above_hull_meV_per_atom": 6, "magnetic_order": "antiferromagnetic"}, "notes_on_the_results": {"notes": ["The plasma frequency is 4.41 eV along b, 3.48 along a and 2.96 along c, with a root mean square of 3.67. On their own k-mesh, these sums have 0.72 states per eV and atom at the Fermi level.", "The resistivity times λ is 9.57 × 10⁻¹⁶ Ω m² along b, 15.9 along a and 19.2 along c, with a harmonic mean of 13.7."]}, "run_times": {"this_property": ["r²SCAN single point with band energies, 6 runs (6 atoms, 10×10×10 k-mesh, spin-polarised): from 21 s (bands at 205 k-points) to 33 s (bands at 595 k-points) on 16 vCPUs (AMD EPYC), summing to 2.8 min.", "BoltzTraP2, band interpolation and Boltzmann transport, 3 runs (6 atoms, 16 bands): from 8 s (205 irreducible k-points) to 16 s (1,550 irreducible k-points) on 4 vCPUs (AMD EPYC), summing to 34 s.", "Together these used 47 vCPU-minutes."]}}